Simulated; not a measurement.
{"formula": "K3PtP2", "space_group": "C2/c", "property": "relaxed structure and formation energy", "method": {"name": "r²SCAN+rVV10", "program": "our DFT code"}, "notes": ["A learned potential took the relaxation's first steps, and DFT finished it. No distortion of lower symmetry was looked for, except any that an order of spins or orbitals brings, so the crystal may be unstable against one.", "The values with spin–orbit coupling rest on a further run, with no atom moved. All the others leave it out. In our tests on six compounds, our DFT code and VASP differed by 0.01 eV per atom on average in the coupling's effect on the formation energy.", "The hull is built from a list of measured and predicted phases of these elements, in the same method. Most of those were relaxed by a learned potential and then loosely by DFT, which in a few left the potential's cell as it was.", "In our tests the cohesive energies of 22 transition metals missed by 0.4 eV per atom on average, and a compound carries its elements' errors in proportion.", "A label such as K1 counts that element's sites, in the structure's order.", "The formation energy is relative to bcc K, fcc Pt and black P (measured enthalpies usually start from red P or else from white P, which lies higher).", "Our list of phases has no other structure of this formula, so none was compared."], "caution": "Some of these results are doubtful; see the notes after them.", "structure": {"cell": {"a": 9.855, "b": 9.607, "c": 7.198, "beta": 89.32}, "sites": [["K", "4e", 0, 0.1147, 0.25], ["K", "8f", 0.1754, 0.4384, 0.4876], ["Pt", "4e", 0, 0.7699, 0.25], ["P", "8f", 0.2147, 0.236, 0.8575]], "relaxed_in": "r²SCAN+rVV10", "before_relaxation": {"source": "a calculated one from the Alexandria database", "space_group": "C2/c", "cell": {"a": 10.052, "b": 9.718, "c": 7.279, "beta": 90.31}, "sites": [["K", "4e", 0, 0.1154, 0.25], ["K", "8f", 0.1761, 0.4388, 0.485], ["Pt", "4e", 0, 0.7656, 0.25], ["P", "8f", 0.2145, 0.2372, 0.8568]]}}, "values": {"formation_energy_eV_per_atom": -0.538, "energy_above_hull_meV_per_atom": 48, "cohesive_energy_eV_per_atom": 3.2, "band_gap_eV": 0.0, "states_at_fermi_level_per_eV_per_atom": 0.13, "unenhanced_sommerfeld_coefficient_mJ_per_K2_per_mol_of_atoms": 0.31, "density_g_per_cm3": 3.65, "volume_Å3_per_atom": 28.39, "magnetic_order": "none", "formation_energy_with_spin_orbit_eV_per_atom": -0.523, "band_gap_with_spin_orbit_eV": 0.0, "states_at_fermi_level_with_spin_orbit_per_eV_per_atom": 0.13, "dimensions_of_bonding": 3, "is_polar": false, "nearest_neighbours_Å": {"P–P": 2.19, "Pt–P": 2.26, "K–P": 3.18}, "neighbours": {"K1": "4 P (2 at 3.24 and 2 at 3.70 Å) and 1 Pt at 3.31 Å [KP₄, all to one side, with angles of 36, 122, 127 and 143°; 2 more P at 4.06 Å]", "K2": "4 P at 3.18 to 3.32 Å and 1 Pt at 3.24 Å [KP₄, all to one side, with angles of 39 to 140°]", "Pt": "2 P at 2.26 Å (177° apart)", "P": "1 P at 2.19 Å, 1 Pt at 2.26 Å (P–P–Pt 129°) and 6 K at 3.18 to 3.70 Å"}, "shortest_distances_of_other_pairs_Å": {"K–K": 3.66}, "lowest_mixture_of_other_formulas": [{"formula": "K2PtP", "space_group": "P-6m2", "share_of_atoms": 0.5, "formation_energy_eV_per_atom": -0.58, "structure_is_from": "Alexandria"}, {"formula": "K5P4", "space_group": "C2/m", "share_of_atoms": 0.375, "formation_energy_eV_per_atom": -0.547, "structure_is_by_analogy": true}, {"formula": "KPtP", "space_group": "P2_13", "share_of_atoms": 0.125, "formation_energy_eV_per_atom": -0.727, "structure_is_from": "Alexandria"}], "energy_above_that_mixture_meV_per_atom": 48}, "notes_on_the_results": {"notes": ["The states at the Fermi level are averaged over about 0.1 eV. Its bands overlap so little that this average may be what gives it most of them, so they and the Sommerfeld coefficient are only rough.", "The relaxed crystal is itself among the listed phases, one from Alexandria.", "No lower state came from starting with parallel or opposed spins.", "It has no gap, as the valence and conduction bands overlap, by at least 0.19 eV.", "With spin–orbit coupling it has no gap, as the valence and conduction bands overlap by at least 0.19 eV. Without it there is none, as they overlap by at least 0.19 eV. The two overlaps come from different k-points, so a change in them needn't all be the coupling's.", "Its bands, in r²SCAN+rVV10, touch or overlap only slightly, and that functional can close a real gap."], "on_the_method": {"known_error": "On compounds with a large volume per atom in our tests, it missed measured formation enthalpies by 0.06 eV per atom and volumes by 1.7% on average. Its competing phases and elements may have used any of our builds. Put on one zero, their energies agreed within 0.13 meV per atom in nine of ten, but about one magnetic run in fifty ended in another state."}}, "run_times": {"relaxation_and_ground_state": ["The learned potential PET-MAD, first guess at the structure, which DFT may not use (12 atoms): 17 s on 4 vCPUs (AMD EPYC).", "Our DFT code, r²SCAN+rVV10 single point (12 atoms, 32 k-points, spin-polarised): 19 s on 4 vCPUs (AMD EPYC).", "Our DFT code, r²SCAN+rVV10 single point, 12 runs: from 6 s (12 atoms, 96 k-points, light settings) to 18 s (24 atoms, 48 k-points, spin-polarised, light settings) on 16 vCPUs, summing to 2.4 min.", "Our DFT code, r²SCAN+rVV10 relaxation (12 atoms, 108 k-points, 6 steps): 13 s on 16 vCPUs (AMD EPYC).", "Our DFT code, r²SCAN+rVV10 single point with band energies, 3 runs (12 atoms, 128 k-points): from 6 s (bands at 8 k-points) to 14 s (bands at 187 k-points) on 16 vCPUs (AMD EPYC), summing to 30 s.", "Our DFT code, r²SCAN+rVV10 single point with density of states (12 atoms, 54 k-points, 432-point k-mesh for the density of states): 10 s on 16 vCPUs (Intel Xeon).", "Our DFT code, r²SCAN+rVV10+SOC single point with density of states (12 atoms, 54 k-points, 432-point k-mesh for the density of states): 45 s on 16 vCPUs (Intel Xeon).", "Our DFT code, r²SCAN+rVV10+SOC single point with band energies (12 atoms, 54 k-points, bands at 11 k-points): 13 s on 16 vCPUs (AMD EPYC).", "Together these used 71 vCPU-minutes."]}}